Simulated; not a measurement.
{"case": "N in place of Si at the interface of TiSi(111) on Si(001)", "method": "The results below are calculated by density functional theory, and not measured. Each follows the name of its functional. The learned potential PET-MAD relaxed 300 starting structures. From its lowest, undistorted sites and displacements of the best, r²SCAN in our DFT code (PAW, 500 eV, Gaussian smearing of 0.1 eV) relaxed 42 to 0.02 eV/Å on a shifted 3×2 k-mesh, and gave the listed sites' values on 6×4. The slab has a dipole correction. Its two ends are held, at the distance that PET-MAD's relaxation or else the clean cell gave, unless r²SCAN's stress across it was over 0.3 GPa and so reset that. HSE06, also in our DFT code, ran on the whole cell at r²SCAN's structures. Its value is its difference from r²SCAN on 2×1, added to r²SCAN's. Taking that on 2×1 with another shift instead moves the energies and shifts that are given by up to 0.11 eV. For 1 of HSE06's sites our DFT code warned that a state with a gap or unpaired electrons might lie lower, which wasn't pursued. Band edges are the bulk crystal's in the same functional, placed in the cell by the potential at its atoms. A site has spin only where a moment is given. Nothing has spin–orbit coupling.", "check_against_measurements": "This method failed its check against measurements: r²SCAN missed 14 segregation and partition energies at silicides and germanides by 0.46 eV (root mean square), against 0.28 eV for guessing zero, though nearly all of those rest on one study each and about half weren't at equilibrium. Its shifts at the lowest site missed 22 measured changes in the effective barrier, mostly at unknown densities of dopant, by 0.26 eV, against 0.29 eV for guessing no change, and had the right sign for only 11 of the 15 that were 0.1 eV or more. No measurement tested the segregation energy from the semiconductor's interior, which site is lowest, the barriers themselves, or any value in HSE06 or at the lower density.", "numerical_checks": "In 24 cases at contacts, r²SCAN single points in VASP came within 0.08 eV of our DFT code's for one segregation energy each and any shift, and a finer k-mesh moved those by up to 0.04 eV. A longer search found no lower site for that energy but for a form of Se in Si that only a dense sheet can take. A slab thinner by a fifth moved four dopants' energies at one contact by up to 0.07 eV from the semiconductor's interior and 0.13 eV from the metal's.", "limits": "This is one ordered interface at 0 K, with one dopant atom in each cell. It has no steps, dislocations, vacancies, clusters or second phases, which can dominate a real sample, and nothing tests whether so much of the dopant would dissolve.", "interface": "Calculated figures here are r²SCAN's, unless another method is named. TiSi (FeB type, space group Pnma, with a = 6.51, b = 3.63 and c = 4.99 Å before straining) is laid with its (111) face on Si(001), and its [1 0 −1] direction along the semiconductor's [1 0 0]. The semiconductor has r²SCAN's own lattice, and the contact is strained to fit it, by −0.3% along that direction and +1.3% across it, with a shear strain of 2.8%. This orientation was picked because it fits a small cell, and needn't be the one in which a real film grows. The Si ends in a plane of 6 Si, with 1 bond between those atoms. The next plane has 3 Si, and the one over it 4 Ti and 2 Si. The bonds from the semiconductor to the contact, up to 1.2 times the sum of the covalent radii, are 14 Si–Ti of 2.57 to 3.15 Å and 7 Si–Si of 2.34 to 2.54 Å. The slab has 29 Å of the semiconductor under 16 Å of the contact. The contact's far face is held on the strained crystal's sites, and is bare. Hydrogen closes every bond of the semiconductor's far face. The learned potential PET-MAD searched over where each crystal ends and how the two lie, with single atoms of Ti and Si added or removed, and r²SCAN relaxed 10 of its lowest structures. The lowest of those was taken. Short anneals with that potential then found no lower arrangement of the same atoms. The search may have missed a lower structure, and kept only abrupt ones, so any mixing or further reaction of the two crystals is left out. The structure wasn't compared with a measured one.", "definitions": "The segregation energy is that of the cell with N on the lowest site found at the interface, less that with it on the lowest found in one side's interior, both in place of Si. It is negative where the dopant prefers the interface, which reaches from about 3.9 Å under the boundary to 3.5 Å over it. The boundary is the height at which Si, below, meets TiSi. The energies in sites count from that lowest site at the interface. Every cell is neutral and has one dopant, so in an interior too the dopants form a sheet. Its carriers can pass to the other side, 1 to 2 nm away, so that reference isn't a bulk crystal's at a set Fermi level. The shift is the doped cell's barrier for electrons less the clean cell's, from the electrostatic potential at the deep atoms of each side, so that it includes any band bending in the first 1 to 2 nm. The barrier for holes changes by as much the other way. A barrier lies between the Fermi level and a band edge of bulk Si, and is negative where the Fermi level is in that band. N was also tried in place of Ti or as an interstitial, with DFT only where the potential put that near the lowest. Sites that replace different atoms are compared at the chemical potentials that the crystals Si and TiSi set.", "warnings": ["HSE06 had a coarse k-mesh here, on which other contacts' shifts were up to about 0.1 eV off.", "There is no value at a lower density, so how far the results are from a lone dopant's is untested.", "Some of these results are doubtful; see the notes after them."], "dopant_density_in_1e14_per_cm2": 1.12, "segregation_energy_eV": {"from the interior of Si": {"r2SCAN": -2.32, "HSE06": null}, "from the interior of TiSi": {"r2SCAN": -1.42, "HSE06": -1.61}}, "electron_barrier_shift_eV": {"r2SCAN": 0.07, "HSE06": 0.07}, "lowest_site_at_the_interface": {"relaxed_in": "r2SCAN", "place": "the first atomic layer of Si", "sort": "in place of Si", "height_over_the_boundary_A": -0.2, "neighbours": "2 Si at 1.75 to 1.76 Å and 2 Ti at 1.99 to 2.46 Å", "replaces_atom": 175, "moved_off_that_site_A": 1.1}, "partition_energy_eV": {"inside TiSi less inside Si": {"r2SCAN": -0.91, "HSE06": null}}, "barriers_eV": {"r2SCAN": {"clean": {"for electrons": 0.38, "for holes": 0.4}, "doped": {"for electrons": 0.45, "for holes": 0.33}}, "HSE06": {"clean": {"for electrons": 0.52, "for holes": 0.63}, "doped": {"for electrons": 0.59, "for holes": 0.56}}}, "over_all_sorts_of_site_in_r2SCAN": {"lowest_sort": {"at the interface": "as an interstitial", "inside Si": "as an interstitial", "inside TiSi": "as an interstitial"}, "segregation_energy_eV": {"from the interior of Si": -2.44, "from the interior of TiSi": -1.3}, "electron_barrier_shift_eV": 0.04}, "sites": [{"relaxed_in": "r2SCAN", "place": "the interior of Si", "sort": "in place of Si", "height_over_the_boundary_A": -15.8, "neighbours": "3 Si at 1.83 to 1.84 Å", "replaces_atom": 63, "moved_off_that_site_A": 0.6, "moment_muB": {"r2SCAN": 1.0}, "counts_as_the_interface": false, "energy_eV": {"r2SCAN": 2.32, "HSE06": null}}, {"relaxed_in": "r2SCAN", "place": "the interior of Si", "sort": "in place of Si", "height_over_the_boundary_A": -15.5, "neighbours": "4 Si at 1.97 to 2.10 Å", "replaces_atom": 63, "counts_as_the_interface": false, "energy_eV": {"r2SCAN": 2.52}, "raises_the_upper_ends_levels_against_the_lowers_by_eV": {"r2SCAN": 0.17}}, {"relaxed_in": "r2SCAN", "place": "the interior of Si", "sort": "as an interstitial", "height_over_the_boundary_A": -15.5, "neighbours": "3 Si at 1.72 to 1.78 Å", "largest_move_of_another_atom_A": 0.7, "moment_muB": {"r2SCAN": 1.0}, "counts_as_the_interface": false, "energy_eV": {"r2SCAN": 2.25}, "raises_the_upper_ends_levels_against_the_lowers_by_eV": {"r2SCAN": 0.12}}, {"relaxed_in": "r2SCAN", "place": "the seventh atomic layer of Si", "sort": "in place of Si", "height_over_the_boundary_A": -8.3, "neighbours": "3 Si at 1.83 Å", "replaces_atom": 100, "moved_off_that_site_A": 0.6, "moment_muB": {"r2SCAN": 1.0}, "counts_as_the_interface": false, "energy_eV": {"r2SCAN": 2.2}}, {"relaxed_in": "r2SCAN", "place": "the third atomic layer of Si", "sort": "in place of Si", "height_over_the_boundary_A": -3.6, "neighbours": "3 Si at 1.81 to 1.85 Å", "replaces_atom": 118, "moved_off_that_site_A": 0.7, "largest_move_of_another_atom_A": 1.3, "counts_as_the_interface": true, "energy_eV": {"r2SCAN": 1.43, "HSE06": 1.41}, "electron_barrier_shift_eV": {"r2SCAN": -0.08, "HSE06": -0.08}}, {"relaxed_in": "r2SCAN", "place": "the first atomic layer of Si", "sort": "in place of Si", "height_over_the_boundary_A": -0.2, "neighbours": "2 Si at 1.75 to 1.76 Å and 2 Ti at 1.99 to 2.46 Å", "replaces_atom": 175, "moved_off_that_site_A": 1.1, "counts_as_the_interface": true, "energy_eV": {"r2SCAN": 0.0, "HSE06": 0.0}, "electron_barrier_shift_eV": {"r2SCAN": 0.07, "HSE06": 0.07}}, {"relaxed_in": "r2SCAN", "place": "the first atomic layer of TiSi", "sort": "in place of Si", "height_over_the_boundary_A": 0.4, "neighbours": "1 Si at 1.78 Å and 2 Ti at 1.91 to 1.95 Å", "replaces_atom": 114, "moved_off_that_site_A": 1.3, "largest_move_of_another_atom_A": 0.8, "counts_as_the_interface": true, "energy_eV": {"r2SCAN": 0.33}, "electron_barrier_shift_eV": {"r2SCAN": 0.04}}, {"relaxed_in": "r2SCAN", "place": "the interface", "sort": "as an interstitial", "height_over_the_boundary_A": 0.6, "neighbours": "1 Si at 1.74 Å and 3 Ti at 2.00 to 2.19 Å", "counts_as_the_interface": true, "energy_eV": {"r2SCAN": -0.19, "HSE06": 0.0}, "electron_barrier_shift_eV": {"r2SCAN": 0.04, "HSE06": 0.04}}, {"relaxed_in": "r2SCAN", "place": "the first atomic layer of TiSi", "sort": "in place of Si", "height_over_the_boundary_A": 1.0, "neighbours": "1 Si at 1.87 Å and 3 Ti at 1.99 to 2.05 Å", "replaces_atom": 145, "moved_off_that_site_A": 0.7, "largest_move_of_another_atom_A": 1.1, "counts_as_the_interface": true, "energy_eV": {"r2SCAN": 0.15, "HSE06": 0.18}, "electron_barrier_shift_eV": {"r2SCAN": 0.04, "HSE06": 0.05}}, {"relaxed_in": "r2SCAN", "place": "the first atomic layer of TiSi", "sort": "in place of Si", "height_over_the_boundary_A": 1.0, "neighbours": "2 Si at 1.78 to 1.85 Å and 3 Ti at 2.02 to 2.42 Å", "replaces_atom": 114, "moved_off_that_site_A": 0.9, "counts_as_the_interface": true, "energy_eV": {"r2SCAN": 0.24}, "electron_barrier_shift_eV": {"r2SCAN": 0.0}}, {"relaxed_in": "r2SCAN", "place": "the interior of TiSi", "sort": "in place of Si", "height_over_the_boundary_A": 8.1, "neighbours": "5 Ti at 1.92 to 2.21 Å", "replaces_atom": 225, "moved_off_that_site_A": 0.8, "counts_as_the_interface": false, "energy_eV": {"r2SCAN": 1.42, "HSE06": 1.61}}, {"relaxed_in": "r2SCAN", "place": "the interior of TiSi", "sort": "as an interstitial", "height_over_the_boundary_A": 9.1, "neighbours": "4 Ti at 1.96 to 2.26 Å and 1 Si at 1.99 Å", "counts_as_the_interface": false, "energy_eV": {"r2SCAN": 1.2}}, {"relaxed_in": "r2SCAN", "place": "the interior of TiSi", "sort": "as an interstitial", "height_over_the_boundary_A": 11.1, "neighbours": "4 Ti at 1.99 to 2.22 Å and 2 Si at 2.03 to 2.19 Å", "counts_as_the_interface": false, "energy_eV": {"r2SCAN": 1.11}}], "change_in_an_electrons_potential_energy": {"about": "In r²SCAN, with the dopant on that lowest site: the median over the other atoms in slices of 4 Å, against the deep atoms of Si.", "height_over_the_boundary_A": [-29, -26, -22, -18, -14, -10, -6, -2, 2, 6, 10, 14, 16], "eV": [0.0, 0.0, 0.0, 0.0, 0.0, 0.0, 0.01, 0.03, -0.03, -0.06, -0.07, -0.07, -0.07]}, "why_null": ["For HSE06's segregation energy from Si, HSE06's partition energy and an energy in sites: the metal took on a moment far from the dopant, which the clean cell wasn't allowed."], "structures": {"about": "Cartesian positions in Å, both relaxed in r²SCAN. The doped one has the lowest site at the interface, and began from PET-MAD's relaxed structure. Atoms count from 1.", "cell": [[-7.6993, 0.0, 0.0], [-3.8496, -11.5489, 0.0], [0.0, 0.0, 59.9851]], "boundary_z": 36.85, "held_atoms": [1, 2, 9, 10, 17, 18, 25, 26, 33, 34, 41, 42, 49, 50, 51, 52, 53, 54, 55, 56, 57, 58, 59, 60, 201, 202, 203, 204, 205, 206, 208, 209, 235, 236, 237, 238, 239, 240, 242, 243], "clean": ["Si -3.858 -9.931 7.873", "Si -5.783 -1.884 9.159", "Si -9.633 -11.512 10.518", "Si -3.859 -3.852 11.878", "Si -3.859 -1.927 13.238", "Si -1.934 -5.774 14.599", "Si -1.934 -3.849 15.960", "Si -7.708 -7.699 17.322", "Si -3.858 -6.081 7.873", "Si -9.633 -9.583 9.159", "Si -9.633 -7.663 10.518", "Si -3.859 -0.001 11.878", "Si -7.708 -9.625 13.238", "Si -1.934 -1.924 14.599", "Si -5.784 -11.548 15.958", "Si -7.708 -3.849 17.321", "Si -7.708 -9.932 7.874", "Si -1.934 -1.884 9.160", "Si -5.783 -11.512 10.518", "Si -7.708 -3.851 11.878", "Si -7.708 -1.927 13.238", "Si -5.784 -5.774 14.599", "Si -5.784 -3.849 15.959", "Si -3.859 -7.699 17.322", "Si -7.708 -6.081 7.873", "Si -5.783 -9.584 9.159", "Si -5.783 -7.663 10.518", "Si -0.009 -0.001 11.878", "Si -3.859 -9.625 13.238", "Si -5.783 -1.924 14.598", "Si -9.633 -11.548 15.958", "Si -3.859 -3.849 17.321", "Si -7.708 -2.232 7.874", "Si -5.783 -5.734 9.159", "Si -5.783 -3.814 10.518", "Si -3.859 -7.701 11.877", "Si -3.859 -5.776 13.238", "Si -9.633 -9.622 14.599", "Si -9.633 -7.698 15.961", "Si -7.709 -11.548 17.319", "Si -3.858 -2.232 7.874", "Si -1.933 -5.734 9.159", "Si -1.934 -3.813 10.518", "Si -7.708 -7.701 11.877", "Si -7.708 -5.776 13.238", "Si -5.784 -9.622 14.599", "Si -5.784 -7.698 15.960", "Si -3.859 -11.548 17.318", "H -3.858 -11.405 7.670", "H -3.859 -9.365 6.500", "H -3.858 -5.515 6.500", "H -3.858 -7.554 7.671", "H -7.708 -9.365 6.501", "H -7.708 -11.405 7.671", "H -7.708 -7.554 7.670", "H -7.708 -5.514 6.500", "H -7.708 -3.705 7.672", "H -7.708 -1.666 6.501", "H -3.858 -1.666 6.501", "H -3.858 -3.705 7.672", "Si -7.708 -5.774 18.683", "Si -5.784 -9.627 20.043", "Si -5.783 -7.702 21.402", "Si -0.009 -0.003 22.768", "Si -3.858 -9.627 24.128", "Si -5.785 -1.927 25.503", "Si -5.781 -0.001 26.867", "Si -3.852 -3.879 28.206", "Si -7.708 -1.923 18.679", "Si -5.783 -5.774 20.045", "Si -5.784 -3.845 21.402", "Si -3.859 -7.702 22.764", "Si -3.860 -5.769 24.112", "Si -9.632 -9.630 25.491", "Si -9.638 -7.693 26.830", "Si -7.702 -11.546 28.231", "Si -3.859 -5.773 18.683", "Si -9.634 -9.626 20.043", "Si -9.633 -7.701 21.402", "Si -3.860 -0.003 22.767", "Si -7.709 -9.627 24.127", "Si -1.935 -1.923 25.498", "Si -5.781 -11.544 26.862", "Si -7.721 -3.861 28.213", "Si -3.859 -1.923 18.679", "Si -1.934 -5.773 20.044", "Si -1.934 -3.844 21.401", "Si -7.708 -7.703 22.762", "Si -7.708 -5.773 24.112", "Si -5.784 -9.626 25.488", "Si -5.784 -7.685 26.825", "Si -3.857 -11.543 28.232", "Si -7.709 -9.625 18.682", "Si -1.934 -1.922 20.039", "Si -1.934 -0.002 21.406", "Si -7.709 -3.843 22.763", "Si -7.708 -1.925 24.136", "Si -5.784 -5.766 25.470", "Si -5.787 -3.861 26.856", "Si -3.865 -7.692 28.187", "Si -3.859 -9.625 18.681", "Si -5.784 -1.923 20.040", "Si -5.785 -0.001 21.405", "Si -3.859 -3.842 22.761", "Si -3.861 -1.923 24.135", "Si -1.934 -5.775 25.467", "Si -1.935 -3.863 26.839", "Si -7.708 -7.675 28.177", "Si -3.834 -1.960 29.558", "Si -1.946 -5.809 30.969", "Si -1.917 -3.900 32.336", "Si -7.688 -7.703 33.789", "Si -7.536 -5.810 35.227", "Si -4.627 -9.305 37.504", "Si -7.704 -9.576 29.544", "Si -1.930 -1.958 30.955", "Si -5.820 -11.521 32.233", "Si -7.665 -3.937 33.686", "Si -7.725 -1.875 34.763", "Si -5.546 -5.709 36.749", "Si -7.713 -1.939 29.573", "Si -5.799 -5.791 30.933", "Si -5.770 -3.879 32.291", "Si -3.909 -7.658 33.743", "Si -3.757 -5.735 35.166", "Si -9.731 -9.607 36.410", "Si -3.865 -9.591 29.568", "Si -5.763 -1.968 30.894", "Si -9.607 -11.525 32.125", "Si -3.862 -3.886 33.678", "Si -3.902 -1.893 34.922", "Si -1.785 -5.181 36.422", "Si -3.862 -5.800 29.585", "Si -9.621 -9.547 30.902", "Si -9.637 -7.700 32.403", "Si -7.779 -11.535 33.571", "Si -7.758 -9.695 35.081", "Si -1.911 -1.661 36.153", "Si -7.728 -5.784 29.582", "Si -5.798 -9.578 30.922", "Si -5.808 -7.680 32.344", "Si -11.512 -11.526 33.430", "Si -3.900 -9.708 34.920", "Si -5.879 -1.820 36.225", "Si -10.914 -11.506 37.156", "Ti -4.500 -7.218 38.788", "Ti -10.299 -9.972 39.094", "Ti -1.637 -0.213 38.438", "Ti -7.243 -9.142 38.001", "Si -5.168 -9.632 39.776", "Si -9.566 -7.716 37.968", "Si -8.085 -11.374 38.860", "Ti -6.217 -5.627 41.394", "Ti -4.461 -8.285 41.789", "Ti -7.342 -10.124 41.067", "Ti -9.154 -7.418 40.612", "Si -3.677 -6.067 40.881", "Si -6.653 -7.752 40.055", "Si -9.891 -9.631 41.631", "Ti -6.252 -1.584 38.875", "Ti -4.589 -4.208 39.148", "Ti -7.573 -6.041 38.372", "Ti -1.547 -3.304 38.162", "Si -7.106 -3.908 39.760", "Si -3.768 -2.017 38.203", "Si -6.699 -3.687 37.422", "Si -2.442 -5.573 38.844", "Ti -4.274 -11.388 41.417", "Ti -6.360 -2.520 41.804", "Ti -1.608 -4.359 41.050", "Ti -3.332 -1.653 40.736", "Si -5.553 -0.270 40.892", "Si -0.796 -1.966 40.119", "Si -4.127 -3.877 41.646", "Si -5.817 -10.706 36.060", "Si -7.009 -7.982 42.409", "Ti -8.041 -3.951 44.092", "Ti -6.277 -6.632 44.466", "Ti -9.178 -8.443 43.778", "Ti -3.259 -5.760 43.397", "Si -8.807 -6.306 45.092", "Si -5.502 -4.405 43.543", "Si -8.435 -6.089 42.733", "Si -4.030 -7.981 44.320", "Ti -2.165 -2.271 46.767", "Ti -8.088 -4.965 47.145", "Ti -3.293 -6.780 46.456", "Ti -5.072 -4.099 46.066", "Si -2.927 -4.641 47.770", "Si -7.316 -2.735 46.230", "Si -2.535 -4.412 45.436", "Si -5.842 -6.319 47.005", "Ti -3.985 -0.604 49.421", "Ti -2.210 -3.310 49.804", "Ti -5.107 -5.107 49.157", "Ti -6.876 -2.434 48.763", "Si -4.719 -2.963 50.497", "Si -1.430 -1.076 48.913", "Si -4.356 -2.752 48.125", "Si -7.660 -4.658 49.681", "Ti -9.635 -10.484 52.133", "Ti -4.007 -1.614 52.528", "Ti -6.910 -3.435 51.829", "Ti -0.989 -0.756 51.433", "Si -6.541 -1.296 53.156", "Si -7.087 -10.945 51.591", "Si -6.147 -1.068 50.814", "Si -1.759 -2.974 52.371", "Si -4.125 -10.956 53.485", "Si -1.207 -2.220 42.437", "Ti -6.129 -9.712 44.083", "Ti -0.489 -0.851 44.480", "Ti -3.399 -2.672 43.774", "Ti -9.024 -11.529 43.401", "Si -3.029 -0.530 45.101", "Si -3.569 -10.170 43.543", "Si -2.627 -0.305 42.766", "Si -5.946 -2.209 44.328", "Ti -7.948 -8.043 46.763", "Ti -6.158 -10.738 47.150", "Ti -5.216 -1.004 46.460", "Ti -10.848 -9.870 46.065", "Si -8.703 -10.412 47.772", "Si -5.394 -8.511 46.228", "Si -8.310 -10.184 45.439", "Si -7.762 -0.543 47.011", "Ti -9.760 -6.379 49.422", "Ti -7.983 -9.082 49.804", "Ti -10.882 -10.882 49.160", "Ti -4.953 -8.207 48.763", "Si -10.494 -8.737 50.497", "Si -7.205 -6.851 48.911", "Si -10.134 -8.525 48.124", "Si -5.734 -10.431 49.683", "Ti -3.860 -4.710 52.133", "Ti -9.781 -7.388 52.528", "Ti -4.986 -9.209 51.829", "Ti -6.764 -6.531 51.433", "Si -4.616 -7.071 53.156", "Si -9.012 -5.170 51.591", "Si -4.222 -6.841 50.812", "Si -7.533 -8.748 52.371", "Si -6.050 -5.181 53.485"], "doped": ["Si -3.858 -9.931 7.953", "Si -5.783 -1.884 9.239", "Si -9.618 -11.511 10.599", "Si -3.839 -3.843 11.959", "Si -3.828 -1.916 13.319", "Si -1.899 -5.758 14.681", "Si -1.887 -3.832 16.041", "Si -7.657 -7.677 17.405", "Si -3.858 -6.081 7.953", "Si -9.633 -9.583 9.239", "Si -9.617 -7.661 10.598", "Si -3.839 0.007 11.959", "Si -7.677 -9.615 13.319", "Si -1.899 -1.909 14.681", "Si -5.736 -11.530 16.041", "Si -7.657 -3.828 17.403", "Si -7.708 -9.932 7.954", "Si -1.934 -1.884 9.240", "Si -5.768 -11.510 10.599", "Si -7.688 -3.843 11.959", "Si -7.677 -1.916 13.319", "Si -5.748 -5.759 14.681", "Si -5.736 -3.832 16.041", "Si -3.808 -7.676 17.404", "Si -7.708 -6.081 7.953", "Si -5.783 -9.583 9.239", "Si -5.768 -7.661 10.598", "Si 0.011 0.007 11.959", "Si -3.827 -9.615 13.319", "Si -5.748 -1.908 14.681", "Si -9.586 -11.530 16.041", "Si -3.807 -3.827 17.403", "Si -7.708 -2.232 7.954", "Si -5.783 -5.734 9.239", "Si -5.768 -3.812 10.598", "Si -3.839 -7.692 11.959", "Si -3.827 -5.766 13.320", "Si -9.598 -9.607 14.681", "Si -9.586 -7.681 16.043", "Si -7.657 -11.525 17.402", "Si -3.858 -2.232 7.954", "Si -1.933 -5.733 9.239", "Si -1.918 -3.812 10.599", "Si -7.689 -7.692 11.959", "Si -7.677 -5.766 13.319", "Si -5.748 -9.607 14.680", "Si -5.737 -7.681 16.043", "Si -3.808 -11.525 17.402", "H -3.858 -11.404 7.750", "H -3.859 -9.365 6.580", "H -3.858 -5.515 6.580", "H -3.858 -7.554 7.751", "H -7.708 -9.365 6.581", "H -7.708 -11.405 7.751", "H -7.708 -7.554 7.750", "H -7.708 -5.514 6.580", "H -7.708 -3.705 7.752", "H -7.708 -1.666 6.581", "H -3.858 -1.666 6.581", "H -3.858 -3.705 7.752", "Si -7.645 -5.750 18.766", "Si -5.716 -9.596 20.127", "Si -5.704 -7.669 21.488", "Si 0.074 0.030 22.851", "Si -3.764 -9.592 24.209", "Si -5.679 -1.883 25.584", "Si -5.670 0.043 26.949", "Si -3.737 -3.826 28.313", "Si -7.645 -1.900 18.761", "Si -5.716 -5.744 20.128", "Si -5.704 -3.814 21.486", "Si -3.775 -7.665 22.850", "Si -3.763 -5.731 24.200", "Si -9.533 -9.591 25.568", "Si -9.527 -7.654 26.907", "Si -7.589 -11.500 28.314", "Si -3.795 -5.749 18.766", "Si -9.566 -9.596 20.127", "Si -9.554 -7.669 21.487", "Si -3.775 0.033 22.846", "Si -7.613 -9.592 24.207", "Si -1.835 -1.880 25.583", "Si -5.670 -11.501 26.946", "Si -7.589 -3.795 28.291", "Si -3.795 -1.900 18.762", "Si -1.866 -5.744 20.128", "Si -1.854 -3.814 21.486", "Si -7.625 -7.665 22.849", "Si -7.613 -5.733 24.203", "Si -5.685 -9.587 25.569", "Si -5.673 -7.650 26.911", "Si -3.743 -11.491 28.316", "Si -7.645 -9.601 18.765", "Si -1.866 -1.895 20.122", "Si -1.853 0.028 21.487", "Si -7.625 -3.809 22.848", "Si -7.611 -1.889 24.221", "Si -5.683 -5.726 25.560", "Si -5.663 -3.812 26.939", "Si -3.745 -7.654 28.268", "Si -3.795 -9.600 18.764", "Si -5.716 -1.894 20.122", "Si -5.705 0.029 21.487", "Si -3.775 -3.806 22.846", "Si -3.762 -1.884 24.215", "Si -1.836 -5.726 25.560", "Si -1.823 -3.809 26.938", "Si -7.599 -7.634 28.256", "Si -3.724 -1.894 29.666", "Si -1.774 -5.753 31.026", "Si -1.798 -3.850 32.398", "Si -7.493 -7.738 33.952", "Si -7.455 -5.768 35.283", "Si -4.793 -9.248 37.001", "Si -7.585 -9.534 29.629", "Si -1.800 -1.898 31.038", "Si -5.686 -11.458 32.311", "Si -7.537 -3.904 33.718", "Si -7.616 -1.847 34.790", "Si -5.500 -5.682 36.800", "Si -7.582 -1.875 29.665", "Si -5.662 -5.758 30.997", "Si -5.647 -3.841 32.335", "Si -3.685 -7.525 33.723", "Si -3.700 -5.660 35.196", "Si -9.545 -9.706 36.481", "Si -3.734 -9.545 29.660", "Si -5.649 -1.873 31.022", "Si -9.492 -11.437 32.314", "Si -3.757 -3.813 33.729", "Si -3.758 -1.851 35.017", "Si -1.744 -5.194 36.460", "Si -3.717 -5.769 29.668", "Si -9.488 -9.507 31.005", "Si -9.403 -7.634 32.461", "Si -7.591 -11.489 33.705", "Si -7.469 -9.768 35.328", "Si -1.737 -1.886 36.228", "Si -7.580 -5.725 29.633", "Si -5.674 -9.521 31.000", "Si -5.656 -7.634 32.432", "Si -11.442 -11.402 33.598", "Si -3.597 -9.471 34.975", "Si -5.804 -1.739 36.290", "Si -11.040 -11.489 37.132", "Ti -4.536 -7.331 38.729", "Ti -10.411 -9.992 39.099", "Ti -1.822 -0.159 38.296", "Ti -7.447 -9.155 38.113", "Si -5.248 -9.647 39.693", "Si -9.663 -7.746 37.974", "Si -8.209 -11.408 38.954", "Ti -6.283 -5.640 41.401", "Ti -4.536 -8.327 41.764", "Ti -7.403 -10.134 41.100", "Ti -9.205 -7.439 40.613", "Si -3.761 -6.106 40.860", "Si -6.681 -7.757 40.070", "Si -9.959 -9.639 41.633", "Ti -6.344 -1.588 38.900", "Ti -4.667 -4.221 39.144", "Ti -7.632 -6.039 38.381", "Ti -1.623 -3.349 38.242", "Si -7.181 -3.908 39.780", "Si -3.839 -2.010 38.201", "Si -6.732 -3.661 37.452", "Si -2.523 -5.616 38.857", "Ti -4.361 -11.377 41.414", "Ti -6.428 -2.530 41.817", "Ti -1.682 -4.371 41.056", "Ti -3.413 -1.666 40.757", "Si -5.643 -0.286 40.925", "Si -0.894 -1.922 40.103", "Si -4.196 -3.904 41.646", "N -6.349 -9.984 36.671", "Si -7.061 -7.988 42.420", "Ti -8.092 -3.955 44.092", "Ti -6.325 -6.641 44.473", "Ti -9.233 -8.454 43.783", "Ti -3.307 -5.775 43.389", "Si -8.851 -6.313 45.094", "Si -5.554 -4.418 43.548", "Si -8.491 -6.098 42.734", "Si -4.081 -7.992 44.312", "Ti -2.196 -2.277 46.766", "Ti -8.117 -4.973 47.145", "Ti -3.332 -6.786 46.455", "Ti -5.107 -4.105 46.070", "Si -2.952 -4.647 47.771", "Si -7.352 -2.744 46.232", "Si -2.579 -4.421 45.433", "Si -5.871 -6.324 47.007", "Ti -3.999 -0.607 49.421", "Ti -2.224 -3.316 49.803", "Ti -5.125 -5.112 49.159", "Ti -6.894 -2.436 48.765", "Si -4.728 -2.966 50.499", "Si -1.449 -1.081 48.914", "Si -4.378 -2.758 48.127", "Si -7.671 -4.660 49.680", "Ti -9.635 -10.484 52.133", "Ti -4.007 -1.614 52.528", "Ti -6.910 -3.435 51.829", "Ti -0.989 -0.756 51.433", "Si -6.541 -1.296 53.156", "Si -7.087 -10.945 51.591", "Si -6.153 -1.069 50.814", "Si -1.759 -2.974 52.371", "Si -4.125 -10.956 53.485", "Si -1.267 -2.220 42.432", "Ti -6.178 -9.721 44.086", "Ti -0.536 -0.863 44.486", "Ti -3.453 -2.685 43.772", "Ti -9.077 -11.536 43.413", "Si -3.072 -0.540 45.107", "Si -3.627 -10.185 43.546", "Si -2.687 -0.313 42.774", "Si -5.991 -2.218 44.334", "Ti -7.978 -8.048 46.763", "Ti -6.189 -10.744 47.153", "Ti -5.252 -1.013 46.466", "Ti -10.884 -9.875 46.064", "Si -8.730 -10.417 47.775", "Si -5.430 -8.518 46.229", "Si -8.349 -10.191 45.443", "Si -7.792 -0.548 47.013", "Ti -9.773 -6.381 49.422", "Ti -7.998 -9.087 49.805", "Ti -10.900 -10.886 49.162", "Ti -4.972 -8.210 48.763", "Si -10.504 -8.739 50.498", "Si -7.224 -6.856 48.913", "Si -10.158 -8.529 48.124", "Si -5.747 -10.433 49.683", "Ti -3.860 -4.710 52.133", "Ti -9.781 -7.388 52.528", "Ti -4.986 -9.209 51.829", "Ti -6.764 -6.531 51.433", "Si -4.616 -7.071 53.156", "Si -9.012 -5.170 51.591", "Si -4.229 -6.842 50.812", "Si -7.533 -8.748 52.371", "Si -6.050 -5.181 53.485"]}, "notes_on_the_results": {"warnings": ["At the interface r²SCAN puts N 0.19 eV lower as an interstitial, so the main values aren't those of its lowest site.", "In r²SCAN a site about halfway to the interior of Si differs from the like site there by −0.13 eV, so that reference depends on its depth or its neighbours.", "Inside TiSi, r²SCAN puts N 0.31 eV lower as an interstitial, so the main value from there isn't counted from its lowest site."]}, "run_times": ["r²SCAN relaxation in our DFT code, 47 runs (243 to 244 atoms): 410 to 983 s each on 16 vCPUs (AMD EPYC).", "search of the dopant's sites with the learned potential PET-MAD (243 atoms): 1,030 s on 16 vCPUs (Intel Xeon).", "r²SCAN single point in our DFT code, 20 runs (2 to 244 atoms): 3 to 545 s each on 16 vCPUs (AMD EPYC).", "r²SCAN single point in our DFT code, 13 runs (243 to 244 atoms): 345 to 525 s each on 32 vCPUs (AMD EPYC).", "run in our DFT code that needed a larger machine, 2 runs (243 atoms): 631 to 766 s each on 16 vCPUs (AMD EPYC).", "r²SCAN relaxation in our DFT code, 3 runs (243 to 244 atoms): 465 to 633 s each on 32 vCPUs (AMD EPYC).", "r²SCAN single point in our DFT code, 3 runs (243 to 244 atoms): 730 to 1,567 s each on 60 vCPUs (AMD EPYC, Intel Xeon).", "run in our DFT code that needed a larger machine (243 atoms): 1,191 s on 60 vCPUs (Intel Xeon).", "HSE06 single point in our DFT code, 12 runs (243 to 244 atoms): 122 to 277 s each on 32 vCPUs (AMD EPYC).", "run in our DFT code that needed a larger machine, 2 runs (243 atoms): 742 to 992 s each on 32 vCPUs (AMD EPYC).", "HSE06 single point in our DFT code, 3 runs (243 atoms): 233 to 1,177 s each on 60 vCPUs (AMD EPYC).", "HSE06 single point in our DFT code (2 atoms): 7 s on 16 vCPUs (AMD EPYC).", "r²SCAN band edges of a bulk crystal in our DFT code, 2 runs (2 atoms): 5 s each on 16 vCPUs (AMD EPYC).", "HSE06 band edges of a bulk crystal in our DFT code (2 atoms): 7 s on 16 vCPUs (AMD EPYC)."]}